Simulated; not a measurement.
{"formula": "RbCuWS4", "space_group": "P2_1/m", "property": "spin–orbit splittings at the band edges", "method": {"name": "r²SCAN with spin–orbit coupling", "program": "dft", "known_error": "In our tests on 11 semiconductors with no atom heavier than tellurium, r²SCAN's split-off energies were typically 5% under the measured ones (in Carrier and Wei, arXiv:cond-mat/0403409), while its gaps are usually too narrow, and its spin splittings have had only one test against measurement (Sakano et al., arXiv:1205.3005)."}, "notes": ["The bands, and so the gap, were made self-consistent with spin–orbit coupling, with no atom moved.", "The crystal has an inversion, which with time reversal keeps every level twofold, so no band's spins are split.", "Coordinates of k are in the reciprocal axes of the conventional cell.", "The remaining notes are on the crystal's structure and ground state.", "r²SCAN+rVV10 puts Cu's and Ag's filled d levels too high, so such a compound's gap is typically 0.6 to 1.1 eV too narrow, and can close."], "caution": "The crystal's structure or ground state is in some doubt; see the notes after the results.", "values": {"r²SCAN_gap_without_the_coupling_eV": 1.58, "r²SCAN_gap_with_the_coupling_eV": 1.56, "valence_top_at": "zone-boundary point k = (0.5, 0, 0)", "conduction_bottom_at": "Γ", "valence_spin_splitting_meV": 0, "valence_spin_splitting_coefficient_α_eV_Å": 0, "conduction_spin_splitting_meV": 0, "conduction_spin_splitting_coefficient_α_eV_Å": 0}, "structure": {"cell": {"a": 5.433, "b": 7.203, "c": 9.466, "beta": 106.58}, "sites": [["Rb", "2e", 0.1956, 0.25, 0.3611], ["Cu", "2e", 0.6466, 0.25, 0.7916], ["W", "2e", 0.1469, 0.25, 0.7905], ["S", "2e", 0.8072, 0.25, 0.5898], ["S", "2e", 1.0076, 0.25, 0.986], ["S", "4f", 0.3832, 0.0005, 0.7923]], "relaxed_in": "r²SCAN+rVV10", "starting_structure": "a calculated one from the Alexandria database"}, "ground_state": {"method": "r²SCAN+rVV10", "program": "dft", "energy_above_hull_meV_per_atom": 31, "magnetic_order": "none"}, "notes_on_the_results": {"notes": ["Without the coupling, neither edge is a threefold level that lies clear of the other bands, so no split-off energy is given.", "The remaining notes are on the crystal's structure and ground state.", "The crystal lies 31 meV per atom above another structure of this formula, one from our own calculations in space group I-4."]}, "run_times": {"this_property": ["r²SCAN single point, 2 runs (14 atoms): 18 s (36 k-points) and 38 s (112 k-points) on 4 vCPUs (Intel Xeon).", "r²SCAN single point with band energies (14 atoms, 36 k-points, bands at 89 k-points): 13 s on 16 vCPUs (Intel Xeon).", "r²SCAN single point with band energies (14 atoms, 36 k-points, bands at 21 k-points): 19 s on 4 vCPUs (Intel Xeon).", "r²SCAN+SOC single point with band energies (14 atoms, 36 k-points, with a search for the band edges over many further k-points): 25 s on 16 vCPUs (Intel Xeon).", "Together these used 15 vCPU-minutes."]}}